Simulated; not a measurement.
{"series": "Permittivity and gap: anatase TiO₂ with 1 M for Ti in 8 formula units, as a (001) film at 0% biaxial strain", "what_changes": "M", "about": "These values are gathered from the members' own records, and the series may have further members that aren't given here. A pair of members is compared in the methods that have both. The methods disagree on it if two put it in opposite orders, each by more than any stated margin, and it's otherwise too close to tell if one is within that margin. Signs are counted likewise. A percentage is null where the mean size is within the margin. Agreement between methods doesn't show that they're right.", "quantities": [{"quantity": "1000 over the static permittivity normal to the film", "methods_and_checks": ["DFT in VASP at 0 K, in small ordered cells, from structures that the learned potential PET-MAD proposed. Each functional has its own relaxations. A ferroelectric cell's permittivity is that of one frozen domain. So a dopant or strain that makes it more polar can lower it here, and yet raise it at room temperature, by bringing the Curie point nearer. No such permittivity has a check against measurements. Of the checks against measurements that bear on such cells, r²SCAN+rVV10 passed 1 and missed 4, as the members' records say. It missed the check of changes with doping and alloying. A doped cell is one arrangement in one shape of cell, either of which can decide the sign of a change."], "members": [{"member": "Hf", "r²SCAN+rVV10": 39.8, "PBEsol": 37.6, "LDA": 40.6}, {"member": "Si", "r²SCAN+rVV10": 41.9, "PBEsol": 39.7, "LDA": 42.1}, {"member": "Sn", "r²SCAN+rVV10": 42.1, "PBEsol": 40.2, "LDA": 43.4}, {"member": "Zr", "r²SCAN+rVV10": 38.8, "PBEsol": 36.6, "LDA": 39.8}], "agreement": {"margin": 0.5, "all methods": {"on_each_member's_sign": {"agree": 4, "disagree": 0}, "on_each_pair's_order": {"agree": 5, "disagree": 0, "too_close_to_tell": 1}}, "PBEsol against r²SCAN+rVV10": {"on_each_member's_sign": {"agree": 4, "disagree": 0}, "on_each_pair's_order": {"agree": 5, "disagree": 0, "too_close_to_tell": 1}, "mean_difference": -2.12, "mean_absolute_difference_as_percent_of_the_mean_size": 5.2, "mean_absolute_difference_in_changes_between_members_as_percent_of_their_mean_size": 7.5}, "LDA against r²SCAN+rVV10": {"on_each_member's_sign": {"agree": 4, "disagree": 0}, "on_each_pair's_order": {"agree": 5, "disagree": 0, "too_close_to_tell": 1}, "mean_difference": 0.825, "mean_absolute_difference_as_percent_of_the_mean_size": 2.0, "mean_absolute_difference_in_changes_between_members_as_percent_of_their_mean_size": 29.2}}}, {"quantity": "1000 over the mean static permittivity", "methods_and_checks": ["DFT in VASP at 0 K, in small ordered cells, from structures that the learned potential PET-MAD proposed. Each functional has its own relaxations. A ferroelectric cell's permittivity is that of one frozen domain. So a dopant or strain that makes it more polar can lower it here, and yet raise it at room temperature, by bringing the Curie point nearer. No such permittivity has a check against measurements. Of the checks against measurements that bear on such cells, r²SCAN+rVV10 passed 1 and missed 4, as the members' records say. It missed the check of changes with doping and alloying. A doped cell is one arrangement in one shape of cell, either of which can decide the sign of a change."], "members": [{"member": "Hf", "r²SCAN+rVV10": 17.9, "PBEsol": 15.2, "LDA": 20.6}, {"member": "Si", "r²SCAN+rVV10": 27.3, "PBEsol": 25.7, "LDA": 29.3}, {"member": "Sn", "r²SCAN+rVV10": 22.4, "PBEsol": 20.3, "LDA": 24.6}, {"member": "Zr", "r²SCAN+rVV10": 16.3, "PBEsol": 13.9, "LDA": 19.8}], "agreement": {"margin": 0.4, "all methods": {"on_each_member's_sign": {"agree": 4, "disagree": 0}, "on_each_pair's_order": {"agree": 6, "disagree": 0}}, "PBEsol against r²SCAN+rVV10": {"on_each_member's_sign": {"agree": 4, "disagree": 0}, "on_each_pair's_order": {"agree": 6, "disagree": 0}, "mean_difference": -2.2, "mean_absolute_difference_as_percent_of_the_mean_size": 10.5, "mean_absolute_difference_in_changes_between_members_as_percent_of_their_mean_size": 9.6}, "LDA against r²SCAN+rVV10": {"on_each_member's_sign": {"agree": 4, "disagree": 0}, "on_each_pair's_order": {"agree": 6, "disagree": 0}, "mean_difference": 2.6, "mean_absolute_difference_as_percent_of_the_mean_size": 12.4, "mean_absolute_difference_in_changes_between_members_as_percent_of_their_mean_size": 13.3}}}, {"quantity": "the permittivity between fields of ±1 MV/cm normal to the film", "methods_and_checks": ["DFT in VASP at 0 K, in small ordered cells, from structures that the learned potential PET-MAD proposed. Each functional has its own relaxations. Of the checks against measurements that bear on such cells, r²SCAN+rVV10 passed none and missed 1, as the members' records say. A doped cell is one arrangement in one shape of cell, either of which can decide the sign of a change."], "members": [{"member": "Hf", "r²SCAN+rVV10": 25.2, "PBEsol": 26.7, "LDA": 24.6}, {"member": "Si", "r²SCAN+rVV10": 23.9, "PBEsol": 25.2, "LDA": 23.8}, {"member": "Sn", "r²SCAN+rVV10": 23.8, "PBEsol": 24.8, "LDA": 22.9}, {"member": "Zr", "r²SCAN+rVV10": 25.8, "PBEsol": 27.2, "LDA": 25.1}], "agreement": {"margin": 0.8, "all methods": {"on_each_member's_sign": {"agree": 4, "disagree": 0}, "on_each_pair's_order": {"agree": 3, "disagree": 0, "too_close_to_tell": 3}}, "PBEsol against r²SCAN+rVV10": {"on_each_member's_sign": {"agree": 4, "disagree": 0}, "on_each_pair's_order": {"agree": 4, "disagree": 0, "too_close_to_tell": 2}, "mean_difference": 1.3, "mean_absolute_difference_as_percent_of_the_mean_size": 5.3, "mean_absolute_difference_in_changes_between_members_as_percent_of_their_mean_size": 21.9}, "LDA against r²SCAN+rVV10": {"on_each_member's_sign": {"agree": 4, "disagree": 0}, "on_each_pair's_order": {"agree": 3, "disagree": 0, "too_close_to_tell": 3}, "mean_difference": -0.575, "mean_absolute_difference_as_percent_of_the_mean_size": 2.3, "mean_absolute_difference_in_changes_between_members_as_percent_of_their_mean_size": 34.2}}}, {"quantity": "the gap, in eV", "methods_and_checks": ["DFT in VASP at 0 K, in small ordered cells, from structures that the learned potential PET-MAD proposed. Each functional has its own relaxations, but for the hybrids and any G₀W₀, which are on the r²SCAN+rVV10 structures. Of the checks against measurements that bear on such cells, HSE06 passed 1 and missed none, as the members' records say. A doped cell is one arrangement in one shape of cell, either of which can decide the sign of a change."], "members": [{"member": "Hf", "r²SCAN+rVV10": 2.54, "PBEsol": 2.15, "LDA": 2.12, "HSE06": 3.69, "dielectric-dependent hybrid": 3.58}, {"member": "Si", "r²SCAN+rVV10": 2.18, "PBEsol": 1.81, "LDA": 1.77, "HSE06": 3.34, "dielectric-dependent hybrid": 3.23}, {"member": "Sn", "r²SCAN+rVV10": 2.58, "PBEsol": 2.18, "LDA": 2.16, "HSE06": 3.74, "dielectric-dependent hybrid": 3.64}, {"member": "Zr", "r²SCAN+rVV10": 2.54, "PBEsol": 2.15, "LDA": 2.12, "HSE06": 3.68, "dielectric-dependent hybrid": 3.56}], "agreement": {"margin": 0.02, "all methods": {"on_each_member's_sign": {"agree": 4, "disagree": 0}, "on_each_pair's_order": {"agree": 5, "disagree": 0, "too_close_to_tell": 1}}, "PBEsol against r²SCAN+rVV10": {"on_each_member's_sign": {"agree": 4, "disagree": 0}, "on_each_pair's_order": {"agree": 5, "disagree": 0, "too_close_to_tell": 1}, "mean_difference": -0.388, "mean_absolute_difference_as_percent_of_the_mean_size": 15.8, "mean_absolute_difference_in_changes_between_members_as_percent_of_their_mean_size": 7.5}, "LDA against r²SCAN+rVV10": {"on_each_member's_sign": {"agree": 4, "disagree": 0}, "on_each_pair's_order": {"agree": 5, "disagree": 0, "too_close_to_tell": 1}, "mean_difference": -0.417, "mean_absolute_difference_as_percent_of_the_mean_size": 17.0, "mean_absolute_difference_in_changes_between_members_as_percent_of_their_mean_size": 2.5}, "HSE06 against r²SCAN+rVV10": {"on_each_member's_sign": {"agree": 4, "disagree": 0}, "on_each_pair's_order": {"agree": 5, "disagree": 0, "too_close_to_tell": 1}, "mean_difference": 1.15, "mean_absolute_difference_as_percent_of_the_mean_size": 46.8, "mean_absolute_difference_in_changes_between_members_as_percent_of_their_mean_size": 5.8}, "dielectric-dependent hybrid against r²SCAN+rVV10": {"on_each_member's_sign": {"agree": 4, "disagree": 0}, "on_each_pair's_order": {"agree": 5, "disagree": 0, "too_close_to_tell": 1}, "mean_difference": 1.04, "mean_absolute_difference_as_percent_of_the_mean_size": 42.4, "mean_absolute_difference_in_changes_between_members_as_percent_of_their_mean_size": 10.8}}}]}